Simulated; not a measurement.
{"formula": "K3Np2HfS6", "space_group": "C2/m", "property": "electric field gradients and quadrupole couplings", "method": {"name": "r²SCAN+rVV10", "program": "dft", "known_error": "In our tests on 74 crystals, none a known magnet or with a U, 83 quadrupole couplings lay typically 10% from the measured ones, but small ones can be far off, and in four salts with nearly degenerate d orbitals Fe's Mössbauer splittings were mostly 1.6 to 3 times too large."}, "notes": ["The gradients are for atoms at rest. Vzz is the tensor's principal value of largest size. A coupling is the size of eQVzz/h, for the isotope's tabulated quadrupole moment Q (Stone, IAEA, INDC(NDS)-0833, 2021). A site's number counts its element's sites in the structure's order.", "Spin–orbit coupling is left out, which can move the gradients at and beside Np and Hf. In our tests it moved some heavy elements' by next to nothing, and Bi's in Bi₂Se₃ by over half.", "The remaining notes are on the crystal's structure and ground state.", "A partly filled 5f shell has several states in r²SCAN, and a calculation can end in one that is up to 0.1 eV per atom above the lowest, with another gap and another ranking of the magnetic orders. In our tests, r²SCAN's volumes for metals with moments on uranium, plutonium or americium ran from 6% too small to 15% too large.", "The ground state's moments on neptunium are the spins alone, without the orbital moments that spin–orbit coupling brings. The real moments on neptunium, and their order, may be quite different, and in many such metals they vanish.", "r²SCAN+rVV10 can give a metal moments that are too large, or that the real one lacks, and can choose the wrong order."], "caution": "Some of these results are doubtful; see the notes after them.", "structure": {"cell": {"a": 6.901, "b": 11.929, "c": 7.629, "beta": 107.55}, "sites": [["K", "2a", 0, 0, 0], ["K", "4g", 0, 0.329, 0], ["Np", "4h", 0, 0.1663, 0.5], ["Hf", "2d", 0, 0.5, 0.5], ["S", "4i", 0.259, 0, 0.7057], ["S", "8j", 0.2237, 0.3447, 0.7045]], "relaxed_in": "r²SCAN+rVV10", "starting_structure": "a calculated one from the Alexandria database"}, "values": {"sites": {"K1": {"Vzz_1e21_V_per_m2": -2.35, "asymmetry": 0.34, "Vzz_axis": "at 38° to its shortest bond (to S)", "isotope": "39K", "quadrupole_coupling_size_MHz": 3.43, "highest_NQR_line_MHz": 1.75}, "K2": {"Vzz_1e21_V_per_m2": -2.05, "asymmetry": 0.03, "Vzz_axis": "at 36° to its shortest bond (to S)", "isotope": "39K", "quadrupole_coupling_size_MHz": 2.99, "highest_NQR_line_MHz": 1.5}, "Np": {"Vzz_1e21_V_per_m2": null}, "Hf": {"Vzz_1e21_V_per_m2": -2.82, "asymmetry": 0.18, "isotope": "177Hf", "quadrupole_coupling_size_MHz": 230, "highest_NQR_line_MHz": 49.1}, "S1": {"Vzz_1e21_V_per_m2": 2.1, "asymmetry": 0.17, "isotope": "33S", "quadrupole_coupling_size_MHz": 3.53, "highest_NQR_line_MHz": 1.77}, "S2": {"Vzz_1e21_V_per_m2": 2.1, "asymmetry": 0.15, "isotope": "33S", "quadrupole_coupling_size_MHz": 3.53, "highest_NQR_line_MHz": 1.77}}}, "ground_state": {"method": "r²SCAN+rVV10", "program": "dft", "energy_above_hull_meV_per_atom": 29, "magnetic_order": "antiferromagnetic", "kind_of_order_is_decided_in_this_method": false}, "notes_on_the_results": {"notes": ["In 10²¹ V/m², Vzz comes out as +15.3 (asymmetry 0.11) at Np. That isn't given as a value, since the f shell may be partly filled, and this calculation can't be relied on for which of its orbitals are filled.", "At Hf, S1 and S2, a coarser mesh of k-points may change the gradient by up to a quarter, or by 0.04 × 10²¹ V/m² where it is small.", "The gradients are those of the magnetic state, whose order, uneven filling of the orbitals or slight distortion can give a site a gradient or an asymmetry that the structure's symmetry forbids. Where it makes a site's atoms differ, the largest is given. Vzz runs from +2.03 to +2.10 at S2. An NQR line leaves out the hyperfine field of that order, which would split it.", "The remaining notes are on the crystal's structure and ground state.", "The magnetic order is undecided, since the lowest states are too close to rank with confidence.", "The ground state's Fermi level lies about 0.4 eV above a gap of about 0.7 eV, with 2 electrons between them for every 24 atoms. DFT can miss strong correlation in the 5f bands of neptunium, so the real states at the Fermi level may be quite different."]}, "run_times": {"this_property": ["r²SCAN+rVV10 single point with electric field gradients, with its SCF unconverged, 4 runs (24 atoms, spin-polarised): from 14 min (168 k-points) to 25 min (384 k-points) on 16 vCPUs, summing to 82 min.", "r²SCAN+rVV10 single point with electric field gradients, 2 runs (24 atoms, spin-polarised): 24 min (168 k-points) and 61 min (384 k-points) on 32 vCPUs (Intel Xeon).", "Together these used 67 vCPU-hours."]}}